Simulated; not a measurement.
{"material": "amorphous Si₅₉Ge₂₄Al₁₇ oxide", "family": "silicate glasses and oxynitrides", "design": {"base": "Si", "second": "Al", "second_percent": 17, "third": "Ge", "third_percent": 24, "fourth": null, "fourth_percent": 0, "nitrogen": 0}, "nominal_atomic_percent": {"Al": 5.83, "Ge": 8.23, "O": 65.69, "Si": 20.24}, "method": "One cell of this glass, which learned potentials quenched from the melt and DFT then relaxed. One cell's values scatter about the glass's. Springs kept the hot anions from pairing. So fast a quench leaves more disorder than a real glass has, and the composition may really crystallise or unmix. VASP then calculated the cells in r²SCAN+rVV10 at one k-point, without spin. A cell counts as relaxed if no force is over 0.15 eV/Å. A learned potential proposes how the ions follow a strain or a field, and directions in which it slides are pinned. That can leave one cell's modulus a fifth too high. The moduli are Voigt's averages, an upper bound. Neighbours are counted within 1.32 times the cation's usual distance to its three nearest anions, and their means are over the cations. The mean bond length averages each kind of bond's median. The formation energy is from the elements' crystals and molecules, whose runs had their own cutoff and k-meshes, with no correction. The electrons' responses are plain r²SCAN's. The spectrum is of independent electrons on a finer mesh, with the empty bands raised by HSE06's shift. Tauc's line is fitted where α is 30,000 to 100,000 per cm, and no gap is given where it ends well below the cells' lowest transitions. The index is at 633 nm, from ε∞ in a finite field, with that spectrum's dispersion.", "check_against_measurements": {"summary": "Against measurements on dense films and bulk glasses of oxides and oxynitrides, this method's mean error, and its root-mean-square error in a change, were: density 1% low and 5% (45 cases); Young's modulus 18% low and 21% (29 cases); index 1% high and 3% (34 cases); dielectric constant κ 3% low and 37% (76 cases); Tauc gap 13% low and 23% (31 cases, and 1 with no value). Over amorphous materials of all sorts, they were 1% high and 2% for 50 bond lengths, and 1% high and 13% for 53 coordination numbers. No formation energy or thermal conductivity was compared.", "properties": {"density": {"bar": "met", "least_change_taken_as_resolved": "12%"}, "Young's modulus": {"bar": "missed, with an error in a change of 21% (23% among films), against a bar of 11% and 64% for predicting no change", "least_change_taken_as_resolved": "26%"}, "refractive index": {"bar": "missed, with an error in a change of 4.1% among films, against a bar of 3.5% and 19% for predicting no change", "least_change_taken_as_resolved": "7%"}, "dielectric constant κ": {"bar": "missed, with an error in a change of 37% (45% among films), against a bar of 15% and 90% for predicting no change", "least_change_taken_as_resolved": "57%"}, "Tauc gap": {"bar": "missed, with an error in a change of 23%, against a bar of 9% and 39% for predicting no change", "least_change_taken_as_resolved": "26%"}, "mean bond length": {"bar": "missed, with an error in a change of 2.7% among films, against a bar of 2% and 22% for predicting no change", "least_change_taken_as_resolved": "4%"}, "mean coordination number": {"bar": "missed, with an error in a change of 13% (15% among films), against a bar of 10% and 69% for predicting no change", "least_change_taken_as_resolved": "17%"}}}, "atoms_in_the_cell": {"Al": 6, "Ge": 8, "O": 65, "Si": 20}, "density_g_per_cm3": 2.756, "youngs_modulus_gpa": 62.981, "mean_coordination": 3.971, "mean_bond_length_angstrom": 1.666, "formation_energy_ev_per_atom": -2.66, "static_dielectric_constant": 4.763, "refractive_index": 1.544, "tauc_gap_ev": 4.606, "bulk_modulus_gpa": 36.899, "shear_modulus_gpa": 25.907, "electronic_dielectric_constant": 2.352, "hse06_gap_between_levels_at_gamma_ev": 5.072, "failures": [], "structure_from_the_learned_potential": {"cubic_cell_side_angstrom": 11.291, "positions_angstrom": {"Al": [[4.172, 5.907, 4.923], [8.711, 0.793, 3.124], [5.541, 4.835, 2.15], [9.354, 6.148, 3.221], [2.226, 2.088, 4.266], [4.833, 10.337, 7.64]], "Ge": [[2.413, 7.836, 3.325], [10.194, 3.9, 4.406], [7.577, 9.404, 10.981], [5.026, 9.25, 4.361], [9.463, 7.565, 9.424], [10.183, 2.22, 0.455], [6.851, 5.889, 9.114], [8.9, 5.193, 0.077]], "O": [[9.108, 9.104, 10.2], [1.978, 8.767, 8.402], [9.399, 3.571, 10.978], [8.752, 5.576, 1.734], [3.912, 7.77, 4.485], [6.917, 4.655, 7.901], [2.274, 3.747, 8.0], [4.057, 10.352, 3.487], [11.094, 3.196, 5.7], [2.228, 0.764, 3.205], [2.728, 7.954, 1.637], [9.071, 2.66, 7.31], [5.574, 10.276, 5.772], [3.055, 10.464, 1.06], [10.64, 1.1, 10.495], [2.208, 4.78, 1.291], [5.3, 1.622, 10.685], [9.978, 6.344, 10.574], [6.013, 6.492, 1.937], [7.478, 1.685, 9.161], [8.643, 4.954, 4.573], [1.081, 7.614, 6.293], [6.665, 3.889, 3.073], [4.062, 5.108, 3.257], [9.486, 10.547, 3.365], [5.833, 11.073, 8.791], [5.687, 5.619, 5.679], [4.768, 8.655, 7.986], [0.419, 2.805, 1.109], [2.869, 2.489, 0.105], [1.843, 6.239, 3.559], [10.462, 9.179, 5.398], [8.926, 2.595, 4.019], [7.189, 11.096, 11.058], [1.302, 10.271, 6.341], [9.529, 0.249, 8.264], [4.421, 1.275, 1.862], [3.753, 8.465, 10.511], [3.28, 11.041, 7.758], [4.721, 3.515, 7.099], [10.83, 5.105, 3.398], [6.872, 3.284, 5.669], [7.665, 8.604, 1.258], [6.379, 8.545, 3.576], [3.0, 5.026, 5.818], [10.767, 7.872, 8.338], [1.559, 6.213, 8.589], [9.197, 7.8, 3.633], [0.183, 1.926, 8.034], [5.19, 6.44, 9.272], [11.007, 4.463, 8.024], [7.29, 5.314, 10.692], [7.458, 0.61, 6.693], [1.384, 9.006, 4.013], [8.023, 9.638, 5.329], [5.131, 8.948, 1.372], [2.784, 2.314, 5.832], [6.346, 8.527, 10.143], [4.986, 3.751, 0.952], [7.2, 0.535, 4.05], [1.133, 4.203, 10.282], [8.076, 7.01, 8.517], [0.809, 10.922, 8.91], [9.183, 1.456, 1.614], [1.836, 3.554, 3.532]], "Si": [[0.732, 9.009, 5.521], [10.928, 0.703, 8.972], [4.962, 8.052, 9.452], [2.427, 4.871, 2.88], [6.024, 4.325, 6.612], [1.012, 7.569, 7.937], [1.883, 10.303, 7.874], [4.431, 2.312, 0.567], [3.428, 0.095, 2.365], [9.27, 9.262, 4.321], [7.159, 10.983, 5.418], [1.664, 3.545, 0.36], [10.631, 3.072, 7.298], [3.653, 8.976, 0.742], [1.186, 4.656, 8.746], [7.593, 3.653, 4.299], [6.403, 0.723, 9.933], [3.167, 3.655, 6.664], [8.349, 1.296, 7.863], [6.328, 8.044, 1.988]]}}, "structure_relaxed_by_dft": {"cubic_cell_side_angstrom": 11.22, "positions_angstrom": {"Al": [[4.131, 5.857, 4.929], [8.617, 0.798, 3.092], [5.491, 4.819, 2.139], [9.307, 6.12, 3.21], [2.172, 2.04, 4.277], [4.827, 10.307, 7.582]], "Ge": [[2.408, 7.796, 3.305], [10.176, 3.856, 4.332], [7.552, 9.344, 10.894], [4.985, 9.196, 4.35], [9.427, 7.526, 9.317], [10.075, 2.205, 0.443], [6.818, 5.855, 9.028], [8.841, 5.184, 0.07]], "O": [[9.082, 9.068, 10.097], [2.021, 8.703, 8.319], [9.315, 3.557, 10.87], [8.684, 5.554, 1.731], [3.885, 7.715, 4.496], [6.926, 4.583, 7.856], [2.286, 3.669, 8.012], [3.974, 10.255, 3.465], [11.057, 3.128, 5.631], [2.132, 0.739, 3.191], [2.792, 7.861, 1.629], [9.017, 2.66, 7.244], [5.51, 10.259, 5.742], [2.997, 10.392, 1.04], [10.583, 1.086, 10.435], [2.152, 4.762, 1.309], [5.229, 1.591, 10.637], [9.934, 6.315, 10.487], [5.935, 6.48, 1.927], [7.422, 1.721, 9.126], [8.627, 4.906, 4.547], [1.121, 7.559, 6.21], [6.636, 3.876, 3.034], [4.029, 5.066, 3.264], [9.421, 10.508, 3.374], [5.835, 10.986, 8.756], [5.656, 5.57, 5.667], [4.77, 8.616, 7.883], [0.356, 2.798, 1.155], [2.798, 2.46, 0.129], [1.83, 6.205, 3.588], [10.397, 9.161, 5.414], [8.891, 2.551, 3.966], [7.159, 11.035, 11.015], [1.355, 10.219, 6.274], [9.437, 0.246, 8.211], [4.352, 1.273, 1.889], [3.746, 8.427, 10.413], [3.283, 11.017, 7.754], [4.721, 3.446, 7.087], [10.797, 5.088, 3.34], [6.838, 3.232, 5.616], [7.66, 8.54, 1.241], [6.348, 8.526, 3.551], [2.975, 4.957, 5.826], [10.736, 7.815, 8.233], [1.6, 6.16, 8.531], [9.137, 7.758, 3.653], [0.186, 1.891, 7.972], [5.143, 6.387, 9.147], [10.962, 4.442, 7.935], [7.223, 5.335, 10.635], [7.373, 0.656, 6.651], [1.335, 8.964, 3.938], [7.949, 9.6, 5.333], [5.141, 8.963, 1.328], [2.78, 2.243, 5.827], [6.34, 8.428, 10.058], [4.923, 3.739, 0.946], [7.106, 0.544, 4.002], [1.064, 4.173, 10.239], [8.046, 6.962, 8.401], [0.785, 10.809, 8.847], [9.043, 1.433, 1.564], [1.813, 3.513, 3.547]], "Si": [[0.74, 8.965, 5.469], [10.847, 0.675, 8.913], [4.942, 8.0, 9.35], [2.393, 4.838, 2.894], [6.01, 4.267, 6.578], [1.055, 7.505, 7.856], [1.899, 10.248, 7.824], [4.365, 2.297, 0.582], [3.347, 0.087, 2.356], [9.204, 9.223, 4.333], [7.084, 10.947, 5.386], [1.603, 3.523, 0.39], [10.581, 3.044, 7.227], [3.65, 8.927, 0.719], [1.191, 4.614, 8.705], [7.565, 3.622, 4.256], [6.368, 0.733, 9.897], [3.164, 3.581, 6.664], [8.276, 1.319, 7.819], [6.303, 8.021, 1.966]]}}, "run_times": ["melt and quench on the learned potential PET-MAD-S 1.6 (with VASP's single points, to correct its pressure), 6 runs (97 to 99 atoms): 3,334 to 6,140 s each on 4 vCPUs (Intel Xeon).", "r²SCAN+rVV10 relaxation in VASP, 6 runs (97 to 99 atoms): 434 to 1,118 s each on 16 vCPUs (AMD EPYC, Intel Xeon).", "r²SCAN response to a field in VASP, 4 runs (99 atoms): 1,416 to 2,060 s each on 16 vCPUs (AMD EPYC, Intel Xeon).", "r²SCAN response to a field in VASP (again, by damped steps, as the Born charges had missed their sum rule), 4 runs (99 atoms): 1,408 to 2,611 s each on 16 vCPUs (AMD EPYC, Intel Xeon).", "r²SCAN+rVV10 force constants in VASP, 4 runs (99 atoms): 953 to 1,674 s each on 16 vCPUs (AMD EPYC, Intel Xeon).", "r²SCAN+rVV10 elastic constants in VASP, 6 runs (97 to 99 atoms): 1,324 to 3,629 s each on 16 vCPUs (AMD EPYC, Intel Xeon).", "HSE06 levels in VASP, 4 runs (99 atoms): 147 to 240 s each on 16 vCPUs (AMD EPYC, Intel Xeon).", "r²SCAN optical spectrum in VASP, 4 runs (99 atoms): 537 to 748 s each on 16 vCPUs (AMD EPYC, Intel Xeon)."]}